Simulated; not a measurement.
{"formula": "YbI2", "space_group": "P-3m1", "property": "band gap under pressure", "method": {"name": "r²SCAN+rVV10, from cells of slightly less and more volume with the shape and atoms relaxed, at 0 K", "program": "dft", "known_error": "In our tests of r²SCAN on nine mostly stiff crystals without moments, the gap's dE/d ln V was on average 1.0 eV from the measured one and its dE/dP 7 meV per GPa, though a soft crystal's error per GPa can be many times that."}, "notes": ["Its molecules, chains or layers are only weakly bound to one another, so the modulus, and any slope per GPa, is rough.", "The remaining notes are on the crystal's structure and ground state.", "r²SCAN binds trivalent Yb too weakly, by about 0.6 eV for each Yb atom beyond its usual error, and divalent YbCl₂ by 0.4, in our tests against measurement.", "r²SCAN puts ytterbium's filled 4f states too high, so the real gap may be much wider than r²SCAN's.", "The ground state's two gaps alone don't show whether spin–orbit coupling has inverted the bands.", "With spin–orbit coupling a gap in r²SCAN+rVV10 is usually too narrow, unless the bands are inverted, so it needn't be nearer the real one than the gap without."], "caution": "Some of these results are doubtful; see the notes after them.", "structure": {"cell": {"a": 4.402, "c": 6.983}, "sites": [["Yb", "1a", 0, 0, 0], ["I", "2d", "1/3", "2/3", 0.256]], "relaxed_in": "r²SCAN+rVV10", "starting_structure": "a calculated one from the Materials Project"}, "values": {"gap_slope_with_pressure_meV_per_GPa": -130, "gap_slope_with_log_volume_eV": 1.91, "least_direct_gap_slope_with_log_volume_eV": 1.82, "hydrostatic_bulk_modulus_GPa": 14.7}, "ground_state": {"method": "r²SCAN+rVV10", "program": "dft", "energy_above_hull_meV_per_atom": 0, "band_gap_eV": 0.83, "band_gap_with_spin_orbit_eV": 0.33, "magnetic_order": "none"}, "notes_on_the_results": {"notes": ["With 2% less and more volume (steps of 0.02 in ln V), and the shape and atoms relaxed, the pressure changes by +0.32 and −0.27 GPa, which is a bulk modulus of 14.7 GPa. Each 1% of volume changes a by 0.24% and c by 0.52%.", "The r²SCAN+rVV10 gap changes by −39 meV when squeezed and by +37 meV when stretched, so dE/d ln V is 1.91 eV and dE/dP is −130.3 meV per GPa.", "The least direct gap changes by −37 meV when squeezed and by +36 meV when stretched, so its dE/d ln V is 1.82 eV and its dE/dP is −123.7 meV per GPa.", "Spin–orbit coupling more than halves the gap in r²SCAN+rVV10, so these values, which leave it out, may be far off."]}, "run_times": {"this_property": ["r²SCAN+rVV10 relaxation in a fixed cell, 5 runs (3 atoms, 450 k-points): from 16 s (1 step) to 36 s (3 steps) on 4 vCPUs (AMD EPYC), summing to 2.2 min.", "r²SCAN+rVV10 single point with band energies, 3 runs (3 atoms, 240 k-points, bands at 47 k-points): 9 to 10 s each on 4 vCPUs (AMD EPYC), summing to 28 s.", "Together these used 11 vCPU-minutes."]}}